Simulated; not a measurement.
{"step": "SiCl4* → SiCl3* + Cl*", "covered_by": "Co*, 6 in the cell, or 5.4 a nm²", "face": "CoSi₂(111)", "about": "Part of a network of reactions for the thermal atomic layer deposition of CoSi2 on itself. The slab was cut from the crystal at rev-vdW-DF2's lattice (a = 5.349 Å), and is 10.7 Å thick, with its lowest 50% of atoms held and Si outermost. In rev-vdW-DF2 it had the lowest surface energy of 18 endings of 9 low-index faces that aren't polar, each in its smallest cell, at chemical potentials midway between those of the film's equilibria with its two neighbouring solids. In rev-vdW-DF2's tests of this slab with Cl, CO and an adatom, a finer k-mesh than the energies' moved an energy of adsorption by up to 0.02 eV (1.6%), a wider cell (where the site was the same) by 0.01 eV (1.2%), and more held layers by 0.09 eV (7.5%), where the percentages are of those energies' mean size.", "method": "Plane-wave PAW DFT in our DFT code. rev-vdW-DF2 made the structures and vibrations, from starts that learned potentials proposed, and r²SCAN+rVV10, optB88-vdW and RPBE are single points on those structures. optB88-vdW is close kin to rev-vdW-DF2, so their agreement shows little. RPBE has no dispersion, so it binds large fragments too weakly, to the slab and to each other. A star marks what is adsorbed. Energies are electronic, with no zero-point energy unless they say so. PET-MAD ran with D3 dispersion. The slab is Co36Si72, with its lowest 54 atoms held, in a cell of 1.12 nm² by 30 Å, with a dipole correction. Its k-mesh is 2×2 shifted for structures and 3×3 shifted for energies, which are extrapolated from a Gaussian smearing of 0.2 eV. Each energy had a search for lower electronic states. rev-vdW-DF2's also tested for a magnet, and the other methods have spin only where it found one. But r²SCAN+rVV10, which favours magnets, was tried with spin on this layer in any case. In a bond or a structure the slab's atoms are marked (s) and the layer's (l), and z is from the slab's highest atom under the layer alone. Atoms count as bonded within 1.22 times the sum of their covalent radii plus 0.1 Å, and hollows of different stacking aren't told apart. Wavenumbers are with the slab held still, so by the reduced mass the stretch of a bond to one of its atoms is too low, by up to about half where that atom is much the lighter. The layer is held still too, so the stretch of a heavy atom's bond to one of its light atoms can be several times too low. The layer serves as the surface. Its atoms stay near their places in the lowest arrangement found in which all touch the slab, and none of the slab's moves by over about 1.8 Å. Each energy is taken against that layer alone. Whatever the equation names is added to the whole layer. Whether such a layer would form, or last at a process's temperature, isn't tested here. Each reactant and product is at its lowest found, in a cell of its own with the whole layer. But SiCl4* was sought by landing the free molecule, so a lower form may lie behind a barrier. A path may pass through such a form, and the values still count from the given one.", "the_layer_alone_in_rev-vdW-DF2": {"copies_by_their_bonds": {"Co to 3 Co and 4 Si": 6}}, "search": "The learned potential PET-MAD began 18 scans and 40 guesses with the bonds half made, and refined the lowest. DFT tried 2 of its lowest paths, and a lower one may exist. Moves between sites are taken to be faster than the step.", "known_errors": ["Against 15 barriers of small molecules on Ru, Rh, Ir and NiAl, derived from measurements (three are those of functionals that match molecular beams, one of them RPBE), the mean absolute error was 0.41 eV (46% of the mean size) in rev-vdW-DF2, 0.50 (55%) in r²SCAN+rVV10, 0.35 (39%) in optB88-vdW and 0.16 (18%) in RPBE. On average rev-vdW-DF2 put the 7 from the gas 0.56 eV (77%) too low, the 5 splittings on the surface 0.29 eV (31%) too low and the 3 recombinations 0.28 eV (22%) too high. In rev-vdW-DF2, 29 differences between them of over 0.2 eV (0.87 on average) were 58% off, and 86% had the right sign. So rev-vdW-DF2 missed our pass mark (0.2 eV and 25%, with differences under 50% off and 85% right in sign). RPBE met it. Trends between faces are barely tested. No measured case had a halogen, a precursor or a large ligand, or was on Mo or a silicide.", "That check is of clean faces. Among spectators only two values were checked, water's binding among O on Ru and CO's barrier to burning among O on Rh (with 0.44 of a layer, against the measured 0.5), and the mean absolute error was 0.18 eV (20% of the mean size) in rev-vdW-DF2, 0.33 (37%) in r²SCAN+rVV10, 0.18 (21%) in optB88-vdW and 0.27 (30%) in RPBE. These are too few for a pass.", "A lower arrangement may exist. A fragment that is no step's reactant has seldom had such a start.", "Of 161 random states and tops on covered faces, a search twice as long from another seed found one lower by over 0.1 eV for 29 (18%), by 1.12 eV at most, and only a higher one for 25. It found one for 1 of the 2 that had none.", "In 14 random cases with no spin in the narrower cells, VASP's r²SCAN+rVV10 gave the saddles' heights over their two ends within 0.008 eV of this program's on average (1.0% of their mean size), and 0.04 eV at worst."], "outcome": "The top is a saddle that was converged on DFT's forces, with a negative curvature along its mode. DFT relaxations from its two sides gave the structures before and after it. Those could stop at 0.05 eV/Å, so either may be a shelf and no true minimum. The saddle's mode hardly changes the reacting Si–Cl distance, so it's mainly another motion, such as a turn, a slide or an approach to the slab.", "top_above_the_reactants_eV": {"covered": {"rev-vdW-DF2": 0.25, "r²SCAN+rVV10": 0.23, "optB88-vdW": 0.27, "RPBE": 0.28, "range": "0.05 eV, 19% of their mean size (0.04 eV without RPBE)"}, "clean": {"rev-vdW-DF2": 1.06, "r²SCAN+rVV10": 1.06, "optB88-vdW": 1.14, "RPBE": 1.4}}, "top_above_the_free_molecule_eV": {"covered": {"rev-vdW-DF2": -0.78, "r²SCAN+rVV10": -0.74, "optB88-vdW": -0.79, "RPBE": 0.43, "range": "1.22 eV, 178% of their mean size (0.05 eV without RPBE)", "signs": "differ, but only by RPBE's"}, "clean": {"rev-vdW-DF2": 0.66, "r²SCAN+rVV10": 0.64, "optB88-vdW": 0.63, "RPBE": 1.62}}, "rise_of_the_top_from_the_clean_face_eV": {"rev-vdW-DF2": -1.43, "r²SCAN+rVV10": -1.38, "optB88-vdW": -1.41, "RPBE": -1.2, "range": "0.23 eV, 17% of their mean size (0.05 eV without RPBE)", "signs": "agree"}, "rates": {"about": "By transition-state theory, at kT/h over the highest in free energy of the top and the two sides, with no tunnelling, diffusion or count of equivalent paths. Where two fragments meet, a constant is per site, and is to be multiplied by both coverages. The adsorbate's atoms vibrate harmonically on a rigid slab, with imaginary modes and those under 50 cm⁻¹ raised to that, which understates the entropy of what is loosely bound. They leave out the layer's own vibrations and the entropy of its arrangements. The products apart have no energy here, so no rise to them is counted.", "°C": [200, 300, 400], "forward": {"rev-vdW-DF2_zero_point_change_to_the_top_eV": -0.02, "rev-vdW-DF2_prefactor_over_the_top_at_300_°C_per_s": "3.1e+12", "log10_rate_constant_per_s": {"rev-vdW-DF2": [10.0, 10.5, 10.8], "r²SCAN+rVV10": [10.2, 10.6, 10.9], "optB88-vdW": [9.7, 10.2, 10.6], "RPBE": [9.7, 10.2, 10.5], "range": [0.5, 0.4, 0.4], "range_without_RPBE": [0.5, 0.4, 0.3]}}, "from_the_gas": {"about": "Of an ideal gas that is trapped at every collision, and then either leaves or takes this step, on 15 sites a nm².", "collisions_per_site_and_s_at_10_Pa": [6200.0, 5600.0, 5200.0], "log10_chance_per_collision": {"rev-vdW-DF2": [0.0, 0.0, 0.0], "r²SCAN+rVV10": [0.0, 0.0, 0.0], "optB88-vdW": [0.0, 0.0, 0.0], "RPBE": [-8.9, -7.9, -7.1], "range": [8.9, 7.9, 7.1], "range_without_RPBE": [0.0, 0.0, 0.0]}}}, "in_rev-vdW-DF2": {"apart": {"SiCl4*": "Cl to 1 Co (×3)", "Cl*": "Cl to 2 Co"}, "along_the_path": {"before": {"eV_against_the_top_on_the_structures_mesh": -0.17, "parting_Si2–Cl3_Å": 2.07, "bonded": "Cl to 1 Co (×3)"}, "top": {"eV_against_the_top_on_the_structures_mesh": 0.0, "parting_Si2–Cl3_Å": 2.09, "bonded": "Cl to 1 Co (×3)"}, "after": {"eV_against_the_top_on_the_structures_mesh": -1.54, "parting_Si2–Cl3_Å": 4.39, "bonded": "Si to 1 Co and 1 Si; Cl to 2 Co and 1 Si; Cl to 1 Co (×2)"}}, "at_the_top": {"bonds_to_the_slab_Å": {"Cl3–Co(l)": [2.34], "Cl4–Co(l)": [2.31], "Cl5–Co(l)": [2.31]}, "own_bonds_Å": {"Cl1–Si2": 2.06, "Si2–Cl3": 2.09, "Si2–Cl4": 2.12, "Si2–Cl5": 2.12}, "bader_charge_e": -0.18, "bader_charges_e": {"Cl1": -0.71, "Si2": 2.6, "Cl3": -0.7, "Cl4": -0.68, "Cl5": -0.68}, "work_function_eV": {"the_layer_alone": 4.79, "with_it": 4.49}, "wavenumbers_cm-1": "108i 47 53 63 76 92 140 149 186 211 215 274 476 501 508", "structure_Å": "Cl1 0.00 0.00 5.12; Si2 0.05 -0.03 3.06; Cl3 1.83 -1.05 2.70; Cl4 0.00 2.04 2.62; Cl5 -1.77 -1.02 2.62; Co(l) 1.45 -0.84 0.40; Co(l) -0.31 2.46 0.37; Co(l) -2.28 -0.97 0.37"}}, "notes": ["SiCl4* is bound differently on the clean face (no bond to the slab), so the two faces' values are of unlike states.", "SiCl4* is taken as it lands from the gas, with no full bond from its Si to the slab. A form with one may be much lower, and may be the one in which it lands on another face.", "In RPBE the reactant lies above the free molecule at this structure, so barriers and rates from that state mean little there."], "doubts": ["Some of these results are doubtful; see the notes after them."], "notes_on_the_results": {"doubts": ["SiCl4* has a moment in r²SCAN+rVV10 that differs from rev-vdW-DF2's by over 2 μB, so that energy may include the slab's own magnetism.", "Cl* has a moment in r²SCAN+rVV10 that differs from rev-vdW-DF2's by over 2 μB, so that energy may include the slab's own magnetism.", "The top has a moment in r²SCAN+rVV10 that differs from rev-vdW-DF2's by over 2 μB, so that energy may include the slab's own magnetism.", "The top had the program's warning on its electronic state: lower energy magnetic state.", "The layer alone has a moment in r²SCAN+rVV10 that differs from rev-vdW-DF2's by over 2 μB, so that energy may include the slab's own magnetism."]}, "run_times": ["a search for a fragment's layers with the learned potential PET-MAD (134 atoms): 1,951 s on 16 vCPUs (AMD EPYC).", "anneals by molecular dynamics, and relaxations with a learned potential, and not DFT (114 atoms): 98 s on one shared H100.", "relaxations with a learned potential, and not DFT (114 atoms): 1 s on one shared H100.", "rev-vdW-DF2 relaxation of a slab in our DFT code, 4 runs (114 atoms): 121 to 277 s each on 16 vCPUs (AMD EPYC).", "rev-vdW-DF2 single point on a slab in our DFT code, with a search for lower electronic states, 4 runs (114 to 119 atoms): 42 to 1,155 s each on 16 vCPUs (AMD EPYC, Intel Xeon).", "a search for a fragment's poses with the learned potential PET-MAD (119 atoms): 863 s on 16 vCPUs (Intel Xeon).", "a search for a step's saddles with the learned potential PET-MAD (119 atoms): 2,841 s on 16 vCPUs (AMD EPYC).", "rev-vdW-DF2 search for a saddle and its ends in our DFT code, with the learned potential PET-MAD choosing the steps (119 atoms): 3,451 s on 16 vCPUs (Intel Xeon).", "r²SCAN+rVV10 single point on a slab in our DFT code, with a search for lower electronic states, 2 runs (114 to 119 atoms): 181 to 773 s each on 16 vCPUs (AMD EPYC, Intel Xeon).", "optB88-vdW single point on a slab in our DFT code, with a search for lower electronic states, 2 runs (114 to 119 atoms): 180 to 183 s each on 16 vCPUs (Intel Xeon).", "RPBE single point on a slab in our DFT code, with a search for lower electronic states, 2 runs (114 to 119 atoms): 46 to 152 s each on 16 vCPUs (AMD EPYC, Intel Xeon).", "r²SCAN+rVV10 single point on a slab in our DFT code, with a search for lower electronic states, 2 runs (114 to 119 atoms): 469 to 613 s each on 32 vCPUs (AMD EPYC, Intel Xeon).", "rev-vdW-DF2 force constants of an adsorbate by finite differences in our DFT code (119 atoms): 1,416 s on 16 vCPUs (Intel Xeon)."]}